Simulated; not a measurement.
{"formula": "ScFe4P12", "space_group": "Im-3", "property": "optical response and colour of a metal", "method": {"name": "r²SCAN", "program": "dft", "known_error": "In our tests on 21 metals, its reflectance near 633 nm missed the measured one by 4 percentage points in the median, but by 19 to 28 in copper, TiN and AuAl₂, and in an earlier test by 38 in VN."}, "notes": ["The spectrum is that of independent particles, without local fields or spin–orbit coupling. The free electrons' damping isn't calculated, but taken as 0.1 eV. The transitions between bands are smeared by 0.1 eV, and their lifetimes, which would smooth peaks and dips, are left out.", "A reflectance is a flat surface's at normal incidence, and the colour is that of its mirror reflection in daylight. They and ε are means over polarisations. The film is free-standing and has that mean ε, and the sunlight is AM1.5G. The sphere is far smaller than the wavelength, and a value for a range is a mean over photon energy. The dip is the lowest clear local minimum from 390 to 750 nm, and its place is only rough.", "The lowest plasmon is taken as the first energy at which ε₁ rises through zero with an ε₂ under 2, or under 5 if that zero is sharp. The strongest peak of energy loss can lie far higher. Over 8 eV ε₁ often grazes zero, so the plasmon can be many eV wide, and another zero could have counted. Its energy hasn't been tested against measurement.", "The remaining notes are on the crystal's structure and ground state.", "r²SCAN puts the magnetic metals Cr, Fe and Co too low in energy beside many of their compounds, so one that has been made can seem unstable, most of all where that element is among its competing phases."], "structure": {"cell": {"a": 7.722}, "sites": [["Sc", "2a", 0, 0, 0], ["Fe", "8c", 0.25, 0.25, 0.25], ["P", "24g", 0, 0.1486, 0.3506]], "relaxed_in": "r²SCAN", "starting_structure": "a calculated one from the Alexandria database"}, "values": {"unscreened_plasma_energy_of_free_electrons_eV": 1.59, "lowest_plasmon_eV": 22.06, "interband_onset_eV": null, "reflectance_percent": {"450 nm": 45, "550 nm": 44, "633 nm": 44, "650 nm": 44}, "permittivity_at_633_nm": {"ε1": 16, "ε2": 13}, "dip_in_reflectance": {"wavelength_nm": 610, "reflectance_percent": 43}, "interband_ε2": {"0.5 eV": 16, "0.75 eV": 5.6, "1 eV": 4.0, "1.25 eV": 10, "1.5 eV": 16, "2 eV": 13, "3 eV": 15, "5 eV": 19}, "colour_CIELAB": {"L*": 72, "a*": -1, "b*": -1, "C*": 1}, "sunlight_absorbed_by_an_opaque_piece_percent": 56, "daylight_through_a_10_nm_film_percent": 27, "absorption_of_a_small_sphere_in_water_um2_per_um3": {"400 to 700 nm": 6.3, "700 to 1350 nm": 2.2}, "mean_interband_ε2_from_800_to_2500_nm": 9.3}, "ground_state": {"method": "r²SCAN", "program": "dft", "energy_above_hull_meV_per_atom": 71, "magnetic_order": "none"}, "notes_on_the_results": {"notes": ["The mean ε₁ first rises through zero at 0.25 eV, but with an ε₂ of 36 that is too damped to count as a plasmon. The lowest zero that is sharp, or has little loss, is the plasmon at 22.06 eV.", "Up to 8 eV, the mean ε₂ of the transitions between bands has local peaks of 17 at 1.4 eV and 24 at 4.2 eV. It is already over 1 at 0.3 eV, the lowest energy that is looked at, so no onset is given. A clear window, in which it stays under 1 just above the plasmon, is looked for only where the plasmon lies under 5 eV.", "The absorption of a small sphere of it in water has no strong, clear peak between 0.5 and 5 eV, but rises to 27 μm² per μm³ by 5 eV. The sphere's plasmon needs ε₁ near −3.5 and a small ε₂."]}, "run_times": {"this_property": ["r²SCAN single point with independent-particle optics (17 atoms, 256 k-points, 165 bands, k·p interpolation between the k-points): 46 s on 4 vCPUs (AMD EPYC)."]}}